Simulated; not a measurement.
{"step": "Ru(chd)(CO)3* + O* → Ru(chd)(CO)2* + CO2*", "covered_by": "O*, 10 in the cell, or 5.9 a nm²", "abbreviations": {"chd": "1,3-cyclohexadiene, C6H8"}, "face": "Ru(10-15)", "about": "Part of a network of reactions for the thermal atomic layer deposition of Ru on itself. The slab was cut from the crystal at rev-vdW-DF2's lattice (a = 2.711, c = 4.276 Å), and is 7.2 Å thick, with its lowest 50% of atoms held. It has narrow (0001) terraces, between steps of both close-packed sorts. In rev-vdW-DF2's tests of this slab with Cl, CO and an adatom, a finer k-mesh than the energies' moved an energy of adsorption by up to 0.01 eV (0.6%), a wider cell (where the site was the same) by 0.01 eV (0.6%), and more held layers by 0.13 eV (7.0%), where the percentages are of those energies' mean size.", "method": "Plane-wave PAW DFT in our DFT code. rev-vdW-DF2 made the structures and vibrations, from starts that learned potentials proposed, and r²SCAN+rVV10, optB88-vdW and RPBE are single points on those structures. optB88-vdW is close kin to rev-vdW-DF2, so their agreement shows little. RPBE has no dispersion, so it binds large fragments too weakly, to the slab and to each other. A star marks what is adsorbed. Energies are electronic, with no zero-point energy unless they say so. PET-MAD ran with D3 dispersion. The slab is Ru100, with its lowest 50 atoms held, in a cell of 1.69 nm² by 25 Å, with a dipole correction. Its k-mesh is 2×2 shifted for structures and 2×2 shifted for energies, which are extrapolated from a Gaussian smearing of 0.2 eV. Each energy had a search for lower electronic states. rev-vdW-DF2's also tested for a magnet, and the other methods have spin only where it found one. In a bond or a structure the slab's atoms are marked (s) and the layer's (l), and z is from the slab's highest atom under the layer alone. Atoms count as bonded within 1.22 times the sum of their covalent radii plus 0.1 Å, and hollows of different stacking aren't told apart. Wavenumbers are with the slab held still, so by the reduced mass the stretch of a bond to one of its atoms is too low, by up to about half where that atom is much the lighter. The layer is held still too, so the stretch of a heavy atom's bond to one of its light atoms can be several times too low. The layer's copies are spectators, and whatever the equation names is added to them. Every structure has that same count, which stay whole on the slab but are arranged anew, and its energy is taken against the layer alone, as its own search arranged it, which needn't be the lowest way. What is added can squeeze the spectators into the rest of a small cell, which can cost more than on a wide face at this coverage. Only a metal atom that is added, bare or in a complex, may bond to spectators, and not if one of its ligands is their like. Any other bond to one counts as another species, and so as another step. Whether such a layer would form, or last at a process's temperature, isn't tested here. Each reactant and product is at its lowest found, in a cell of its own with the whole layer. But Ru(chd)(CO)3* was sought by landing the free molecule, so a lower form may lie behind a barrier. A path may pass through such a form, and the values still count from the given one.", "the_layer_alone_in_rev-vdW-DF2": {"copies_by_their_bonds": {"O to 3 Ru": 8, "O to 2 Ru": 2}}, "search": "The learned potential PET-MAD began 18 scans and 40 guesses with the bonds half made, tried tops in 64 further arrangements of the spectators, and refined the lowest. Another search began from a low pose of Ru(chd)(CO)3* that DFT had relaxed. DFT tried only the lowest few paths, and a lower one may exist. Moves between sites, of the spectators too, are taken to be faster than the step.", "known_errors": ["Against 15 barriers of small molecules on Ru, Rh, Ir and NiAl, derived from measurements (three are those of functionals that match molecular beams, one of them RPBE), the mean absolute error was 0.41 eV (46% of the mean size) in rev-vdW-DF2, 0.50 (55%) in r²SCAN+rVV10, 0.35 (39%) in optB88-vdW and 0.16 (18%) in RPBE. On average rev-vdW-DF2 put the 7 from the gas 0.56 eV (77%) too low, the 5 splittings on the surface 0.29 eV (31%) too low and the 3 recombinations 0.28 eV (22%) too high. In rev-vdW-DF2, 29 differences between them of over 0.2 eV (0.87 on average) were 58% off, and 86% had the right sign. So rev-vdW-DF2 missed our pass mark (0.2 eV and 25%, with differences under 50% off and 85% right in sign). RPBE met it. Trends between faces are barely tested. No measured case had a halogen, a precursor or a large ligand, or was on Mo or a silicide.", "In all 26 whole reactions that were checked against tabulated enthalpies (of metal halides, carbonyls and RuO₄), all four methods put the way from the gaseous precursor to the film too far uphill, by a mean 1.6 to 1.9 eV a molecule (47% to 57% of the mean size). Their spread doesn't show this error, and how it's shared among the steps is unknown.", "That check is of clean faces. Among spectators only two values were checked, water's binding among O on Ru and CO's barrier to burning among O on Rh (with 0.44 of a layer, against the measured 0.5), and the mean absolute error was 0.18 eV (20% of the mean size) in rev-vdW-DF2, 0.33 (37%) in r²SCAN+rVV10, 0.18 (21%) in optB88-vdW and 0.27 (30%) in RPBE. These are too few for a pass.", "A lower arrangement may exist. A fragment that is no step's reactant has seldom had such a start.", "Of 161 random states and tops on covered faces, a search twice as long from another seed found one lower by over 0.1 eV for 29 (18%), by 1.12 eV at most, and only a higher one for 25. It found one for 1 of the 2 that had none.", "In 14 random cases with no spin in the narrower cells, VASP's r²SCAN+rVV10 gave the saddles' heights over their two ends within 0.008 eV of this program's on average (1.0% of their mean size), and 0.04 eV at worst."], "outcome": "The top is a saddle that was converged on DFT's forces, with a negative curvature along its mode. DFT relaxations from its two sides gave the structures before and after it. Those could stop at 0.05 eV/Å, so either may be a shelf and no true minimum.", "top_above_the_reactants_eV": {"covered": {"rev-vdW-DF2": 1.52, "r²SCAN+rVV10": 1.61, "optB88-vdW": 1.51, "RPBE": 1.54, "range": "0.10 eV, 6% of their mean size (0.10 eV without RPBE)"}}, "rates": {"about": "By transition-state theory, at kT/h over the highest in free energy of the top and the two sides, with no tunnelling, diffusion or count of equivalent paths. Where two fragments meet, a constant is per site, and is to be multiplied by both coverages. The adsorbate's atoms vibrate harmonically on a rigid slab, with imaginary modes and those under 50 cm⁻¹ raised to that, which understates the entropy of what is loosely bound. They leave out the layer's own vibrations and the entropy of its arrangements. The products apart have no energy here, so no rise to them is counted.", "°C": [200, 300, 400], "forward": {"rev-vdW-DF2_zero_point_change_to_the_top_eV": -0.03, "rev-vdW-DF2_prefactor_over_the_top_at_300_°C_per_s": "1.4e+13", "log10_rate_constant_per_s": {"rev-vdW-DF2": [-2.8, 0.1, 2.0], "r²SCAN+rVV10": [-3.7, -0.7, 1.4], "optB88-vdW": [-2.7, 0.1, 2.1], "RPBE": [-3.0, -0.1, 1.9], "range": [1.0, 0.8, 0.7], "range_without_RPBE": [1.0, 0.8, 0.7]}}}, "in_rev-vdW-DF2": {"apart": {"Ru(chd)(CO)3*": "Ru to 3 Ru; C to 2 Ru (×2); C to 1 Ru; O to 1 Ru (×2)", "O*": "O to 3 Ru"}, "along_the_path": {"before": {"eV_against_the_top_on_the_structures_mesh": -0.31, "parting_Ru1–O17_Å": 2.32, "forming_C16–O22_Å": 2.7, "bonded": "Ru to 3 Ru; C to 2 Ru (×2); C to 1 Ru; O to 1 Ru (×2); O to 2 Ru"}, "top": {"eV_against_the_top_on_the_structures_mesh": 0.0, "parting_Ru1–O17_Å": 2.93, "forming_C16–O22_Å": 1.9, "bonded": "Ru to 3 Ru; C to 2 Ru (×2); C to 1 Ru; O to 1 Ru (×2); O to 2 Ru"}, "after": {"eV_against_the_top_on_the_structures_mesh": -0.55, "parting_Ru1–O17_Å": 3.21, "forming_C16–O22_Å": 1.36, "bonded": "Ru to 4 Ru; C to 2 Ru (×2); O to 1 Ru (×2); C to 1 Ru; O to 2 Ru"}}, "at_the_top": {"bonds_to_the_slab_Å": {"Ru1–Ru(s)": [2.85, 2.97, 3.02], "C16–Ru(s)": [2.07, 2.1], "C18–Ru(s)": [2.0], "O19–Ru(s)": [2.38], "C20–Ru(s)": [2.0, 2.34], "O21–Ru(s)": [2.15], "O22–Ru(s)": [1.93, 2.04]}, "own_bonds_Å": {"Ru1–C2": 2.16, "Ru1–C4": 2.25, "C2–C4": 1.44, "Ru1–C6": 2.52, "C4–C6": 1.4, "C6–C8": 1.49, "C8–C11": 1.53, "Ru1–C14": 2.3, "C2–C14": 1.42, "C11–C14": 1.5, "C16–O17": 1.19, "Ru1–C18": 1.98, "C18–O19": 1.22, "Ru1–C20": 2.01, "C20–O21": 1.24}, "bader_charge_e": -1.16, "bader_charges_e": {"Ru1": 0.6, "C2": -0.08, "C4": -0.08, "C6": -0.08, "C8": 0.05, "C11": 0.06, "C14": -0.08, "C16": 0.84, "O17": -1.12, "C18": 0.63, "O19": -1.1, "C20": 0.5, "O21": -1.06, "O22": -0.76}, "work_function_eV": {"the_layer_alone": 5.87, "with_it": 5.15}, "wavenumbers_cm-1": "316i 60 72 79 106 112 135 149 164 167 177 186 200 227 264 267 298 310 315 366 378 381 411 416 431 440 532 535 552 559 581 634 753 816 838 863 888 934 963 979 999 1001 1069 1134 1143 1168 1212 1280 1313 1341 1399 1408 1417 1437 1444 1490 1550 1676 2893 2908 2997 3016 3066 3080 3093 3109", "to_the_nearest_spectators_Å": ["H7–O(l) 2.17", "H5–O(l) 2.39", "O22–O(l) 2.50"], "structure_Å": "Ru1 0.00 0.00 1.32; C2 0.31 -0.74 3.33; H3 1.08 -1.50 3.42; C4 -1.04 -1.08 2.99; H5 -1.33 -2.11 2.77; C6 -1.98 -0.05 2.88; H7 -2.96 -0.29 2.47; C8 -1.88 1.23 3.65; H9 -2.34 2.04 3.07; H10 -2.52 1.09 4.54; C11 -0.44 1.58 4.05; H12 -0.32 1.50 5.15; H13 -0.21 2.62 3.80; C14 0.58 0.65 3.45; H15 1.62 0.95 3.57; C16 -0.61 3.34 0.50; O17 -0.81 2.80 1.54; C18 0.27 -1.89 0.78; O19 0.81 -2.90 1.20; C20 2.01 0.09 1.21; O21 2.86 -0.59 1.80; O22 -1.43 5.05 0.48; Ru(s) 0.37 0.56 -1.57; Ru(s) -2.09 0.66 -0.75; Ru(s) -0.88 -1.65 -0.83; Ru(s) -0.85 2.96 -1.55; Ru(s) 1.20 4.03 -0.24; Ru(s) 0.37 -4.03 -0.85; Ru(s) 2.35 1.52 -0.14; Ru(s) 3.74 -0.69 -0.16; Ru(s) -2.16 5.33 -1.40; Ru(s) -0.15 6.38 -0.11; O(l) -4.69 -0.58 1.19; O(l) -3.08 -2.86 1.34; O(l) -3.37 6.49 -0.16"}}, "notes": ["Ru(chd)(CO)3* is bound differently on the clean face (Ru to 3 Ru; C to 1 Ru (×2); C to 2 Ru (×2); O to 1 Ru (×2)), so the two faces' values are of unlike states.", "Some of the clean face's values are from a cell of another width.", "The clean face's top is no saddle."], "doubts": ["Some of these results are doubtful; see the notes after them."], "notes_on_the_results": {"doubts": ["Ru(chd)(CO)3* has a ligand that touches its Ru only by another atom than the usual C, which is 3.01 Å away.", "In rev-vdW-DF2 1 of 9 starts of Ru(chd)(CO)3* didn't stay as they were. The lowest of those became Ru(chd)(CO)2* + CO*, 0.20 eV above the given state, which may be short-lived.", "In rev-vdW-DF2 1 of 5 starts of Ru(chd)(CO)3* on the clean face didn't stay as they were. The lowest of those became Ru(chd)(CO)2* + CO*, 0.67 eV below the given state, which may be short-lived.", "On PET-MAD 11 of 64 starts of Ru(chd)(CO)3* on the clean face broke up, so it may split as it lands. Its state is only the lowest that stayed whole."]}, "run_times": ["a search for a fragment's layers with the learned potential PET-MAD (140 atoms): 4,876 s on 16 vCPUs (AMD EPYC).", "anneals by molecular dynamics, and relaxations with a learned potential, and not DFT (110 atoms): 48 s on one shared H100.", "relaxations with a learned potential, and not DFT (110 atoms): 1 s on one shared H100.", "rev-vdW-DF2 relaxation of a slab in our DFT code, 5 runs (110 atoms): 116 to 188 s each on 16 vCPUs (AMD EPYC).", "rev-vdW-DF2 single point on a slab in our DFT code, with a search for lower electronic states, 4 runs (110 to 132 atoms): 81 to 1,042 s each on 16 vCPUs (AMD EPYC).", "a search for a fragment's poses with the learned potential PET-MAD (121 atoms): 1,047 s on 16 vCPUs (AMD EPYC).", "a search for a step's saddles with the learned potential PET-MAD, 3 runs (122 to 132 atoms): 2,952 to 5,157 s each on 16 vCPUs (AMD EPYC, Intel Xeon).", "a search for a fragment's poses among spectators with the learned potential PET-MAD (131 atoms): 1,625 s on 16 vCPUs (AMD EPYC).", "rev-vdW-DF2 search for a saddle and its ends in our DFT code, with the learned potential PET-MAD choosing the steps, 2 runs (132 atoms): 1,688 to 1,853 s each on 16 vCPUs (AMD EPYC).", "r²SCAN+rVV10 single point on a slab in our DFT code, with a search for lower electronic states, 2 runs (110 to 132 atoms): 335 to 359 s each on 16 vCPUs (AMD EPYC).", "optB88-vdW single point on a slab in our DFT code, with a search for lower electronic states, 2 runs (110 to 132 atoms): 96 to 166 s each on 16 vCPUs (AMD EPYC, Intel Xeon).", "RPBE single point on a slab in our DFT code, with a search for lower electronic states, 2 runs (110 to 132 atoms): 61 to 70 s each on 16 vCPUs (AMD EPYC).", "rev-vdW-DF2 force constants of an adsorbate by finite differences in our DFT code, 4 runs (132 atoms): 1,039 to 1,471 s each on 16 vCPUs (AMD EPYC)."]}